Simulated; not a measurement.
{"formula": "AgIn3Bi2", "space_group": "Cmcm", "property": "Bader charges", "method": {"name": "r²SCAN+rVV10, with Bader's analysis of the density", "program": "our DFT code", "known_error": "In our tests on over 100 crystals, our DFT code's and VASP's mean charges of an element differed by 0.01 e in the median, and by about 0.3 e at most, in perchlorates, where our DFT code's match a calculation with all the electrons."}, "notes": ["A Bader charge is not an oxidation state: in a salt it's usually smaller, and in an alloy it also counts how the atoms share the space.", "Our own script averages the atoms' charges, and gives any maximum of the density on a bond between two like atoms of a non-metal or metalloid to those atoms.", "Electrons between the atoms, as in an electride, count as an atom's unless the density has a maximum there.", "The values leave out spin–orbit coupling."], "values": {"mean_charges_e": {"Ag": -0.23, "In": 0.22, "Bi": -0.21}, "mean_basin_volumes_Å3": {"Ag": 22.6, "In": 25.8, "Bi": 31.3}}, "structure": {"cell": {"a": 16.337, "b": 5.578, "c": 7.135}, "sites": [["Ag", "4c", 0, 0.2284, 0.25], ["In", "4c", 0, 0.7169, 0.25], ["In", "8g", 0.182, 0.492, 0.25], ["Bi", "8e", 0.1377, 0, 0]], "relaxed_in": "r²SCAN+rVV10", "starting_structure": "a calculated one from the Alexandria database"}, "ground_state": {"method": "r²SCAN+rVV10", "program": "our DFT code", "energy_above_hull_meV_per_atom": 132, "magnetic_order": "none"}, "run_times": {"this_property": ["Our DFT code, r²SCAN+rVV10 single point with Bader charges (12 atoms, 270 k-points): 9 s on 16 vCPUs (AMD EPYC)."]}}